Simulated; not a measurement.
{"formula": "MnAlCr4S8", "space_group": "F-43m", "property": "optical response and colour of a metal", "method": {"name": "r²SCAN", "program": "dft", "known_error": "In our tests on 21 metals, its reflectance near 633 nm missed the measured one by 4 percentage points in the median, but by 19 to 28 in copper, TiN and AuAl₂, and in an earlier test by 38 in VN."}, "notes": ["The spectrum is that of independent particles, without local fields or spin–orbit coupling. The free electrons' damping isn't calculated, but taken as 0.1 eV. The transitions between bands are smeared by 0.1 eV, and their lifetimes, which would smooth peaks and dips, are left out.", "A reflectance is a flat surface's at normal incidence, and the colour is that of its mirror reflection in daylight. They and ε are means over polarisations. The film is free-standing and has that mean ε, and the sunlight is AM1.5G. The sphere is far smaller than the wavelength, and a value for a range is a mean over photon energy.", "These are the figures of the magnetic order that is given, and can change much with that order. The plasma energy and colour can be far off if the moments are false.", "The lowest plasmon is taken as the first energy at which ε₁ rises through zero with an ε₂ under 2, or under 5 if that zero is sharp. The strongest peak of energy loss can lie far higher. Over 8 eV ε₁ often grazes zero, so the plasmon can be many eV wide, and another zero could have counted. Its energy hasn't been tested against measurement.", "The remaining notes are on the crystal's structure and ground state.", "Without a U, r²SCAN can turn an insulating sulfide or selenide with moments into a metal, as r²SCAN did GaV₄S₈ in our tests, though most such metals had no gap in HSE06 either.", "r²SCAN can give a metal moments that are too large, or that the real one lacks, and can choose the wrong order."], "values": {"unscreened_plasma_energy_of_free_electrons_eV": 2.02, "lowest_plasmon_eV": 20.79, "interband_onset_eV": null, "reflectance_percent": {"450 nm": 30, "550 nm": 29, "633 nm": 26, "650 nm": 26}, "permittivity_at_633_nm": {"ε1": 9.0, "ε2": 2.5}, "interband_ε2": {"0.5 eV": 3.2, "0.75 eV": 5.5, "1 eV": 2.3, "1.25 eV": 0.19, "1.5 eV": 0.46, "2 eV": 2.6, "3 eV": 5.6, "5 eV": 7.8}, "colour_CIELAB": {"L*": 61, "a*": -3, "b*": -2, "C*": 4}, "sunlight_absorbed_by_an_opaque_piece_percent": 74, "daylight_through_a_10_nm_film_percent": 59, "absorption_of_a_small_sphere_in_water_um2_per_um3": {"400 to 700 nm": 7.3, "700 to 1350 nm": 2.9}, "mean_interband_ε2_from_800_to_2500_nm": 2.3}, "structure": {"cell": {"a": 10.049}, "sites": [["Mn", "4a", 0, 0, 0], ["Al", "4c", 0.25, 0.25, 0.25], ["Cr", "16e", 0.6279, 0.6279, 0.6279], ["S", "16e", 0.3822, 0.3822, 0.3822], ["S", "16e", 0.8648, 0.8648, 0.8648]], "relaxed_in": "r²SCAN", "starting_structure": "a guess, made by putting other elements into another crystal's structure, and relaxing or resizing it with learned potentials"}, "ground_state": {"method": "r²SCAN", "program": "dft", "energy_above_hull_meV_per_atom": 18, "magnetic_order": "ferrimagnetic"}, "notes_on_the_results": {"notes": ["The mean ε₁ first rises through zero at 0.64 eV, but with an ε₂ of 5.2 that is too damped to count as a plasmon. The lowest zero that is sharp, or has little loss, is the plasmon at 20.79 eV.", "Up to 8 eV, the mean ε₂ of the transitions between bands has local peaks of 5.8 at 0.8 eV, 6.3 at 2.8 eV, 8.9 at 4.0 eV and 8.8 at 5.3 eV. It is already over 1 at 0.3 eV, the lowest energy that is looked at, so no onset is given. But it falls under 1 higher up. Counting only energies below 5 eV, it stays there longest from 1.10 eV, and that stretch ends at 1.56 eV. A clear window, in which it stays under 1 just above the plasmon, is looked for only where the plasmon lies under 5 eV.", "Between 0.5 and 5 eV, a small sphere of it in water absorbs with its most prominent peak at 0.92 eV, where its cross-section for each volume is 12 μm² per μm³ and ε is 0.59 + 4.5i. By 5 eV that cross-section has risen further, to 33. The sphere's plasmon needs ε₁ near −3.5 and a small ε₂.", "The remaining notes are on the crystal's structure and ground state.", "The ground state's Fermi level lies about 0.4 eV above a gap of about 1.1 eV, with 1 electron between them for every 14 atoms."]}, "run_times": {"this_property": ["r²SCAN single point with independent-particle optics (14 atoms, 7×7×7 k-mesh, 100 empty bands, spin-polarised): 25 min on 4 vCPUs (AMD EPYC)."]}}